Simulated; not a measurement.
{"formula": "YCoGe2", "space_group": "Cmcm", "property": "shifts of the vibrations at Γ with pressure", "method": {"name": "harmonic modes at Γ, from force constants by perturbation theory in r²SCAN, in cells with 2% less and more volume, with the shape and atoms relaxed", "program": "The DFT code, with our own scripts for the modes and their slopes", "known_error": "In our only test on a metal, Sb, the slope was nearly twice the measured one, while in 14 insulators without moments, half of 62 measured slopes, all under 10 cm⁻¹ per GPa, were met within 0.4."}, "notes": ["A Grüneisen parameter is −d ln ν/d ln V, and a slope is that times the frequency over the bulk modulus, both at zero pressure and 0 K.", "Under 50 cm⁻¹ neither a Grüneisen parameter nor a slope counts as a value, since a small error in the forces can change them much.", "In our tests, two codes' Grüneisen parameters differed by up to 0.15 for lines above 170 cm⁻¹, and mostly by up to 0.4 for those from 90 to 150, and none under 90 was compared. For a line near 90 cm⁻¹ that pressure softens fast, they were −5.9 and −4.4.", "In our tests on 20 non-magnetic metals in r²SCAN, 1.5 times the k-points along each axis changed the highest line's Grüneisen parameter by 3% or less in 18, and by 10 and 14% in the other two.", "The k-points can move a metal's low modes far: in our tests a denser mesh raised one by half in one metal, and made a large imaginary one real in another.", "The remaining notes are on the crystal's structure and ground state.", "r²SCAN puts the magnetic metals Cr, Fe and Co too low in energy beside many of their compounds, so one that has been made can seem unstable, most of all where that element is among its competing phases."], "caution": "Some of these results are doubtful; see the notes after them.", "structure": {"cell": {"a": 4.137, "b": 16.461, "c": 4.114}, "sites": [["Y", "4c", 0, 0.1101, 0.25], ["Co", "4c", 0, 0.3188, 0.25], ["Ge", "4c", 0, 0.4547, 0.25], ["Ge", "4c", 0, 0.7496, 0.25]], "relaxed_in": "r²SCAN", "starting_structure": "a calculated one from the Materials Project"}, "values": {"highest_mode_slope_cm-1_per_GPa": 3.8, "highest_mode_gruneisen_parameter": 1.33, "least_gruneisen_parameter_of_modes_from_50_cm-1": 0.8, "modes": [{"frequency_cm-1": 45, "symmetry": "B1g", "allowed_in": "Raman", "gruneisen_parameter": null, "slope_cm-1_per_GPa": null, "kinetic_energy_and_motion": "Ge 74%, Y 24%"}, {"frequency_cm-1": 94, "symmetry": "B3g", "allowed_in": "Raman", "gruneisen_parameter": 1.0, "slope_cm-1_per_GPa": 0.8, "kinetic_energy_and_motion": "Ge 43%, Co 41%, Y 17%"}, {"frequency_cm-1": 94, "symmetry": "B1u", "allowed_in": "infrared", "gruneisen_parameter": 0.8, "slope_cm-1_per_GPa": 0.7, "kinetic_energy_and_motion": "Ge 66%, Co 24%"}, {"frequency_cm-1": 95, "symmetry": "B3u", "allowed_in": "infrared", "gruneisen_parameter": 1.3, "slope_cm-1_per_GPa": 1.1, "kinetic_energy_and_motion": "Ge 64%, Co 25%"}, {"frequency_cm-1": 101, "symmetry": "B1g", "allowed_in": "Raman", "gruneisen_parameter": 0.9, "slope_cm-1_per_GPa": 0.8, "kinetic_energy_and_motion": "Co 51%, Ge 49%"}, {"frequency_cm-1": 109, "symmetry": "B3g", "allowed_in": "Raman", "gruneisen_parameter": 1.8, "slope_cm-1_per_GPa": 1.7, "kinetic_energy_and_motion": "Y 73%, Ge 16%"}, {"frequency_cm-1": 129, "symmetry": "Ag", "allowed_in": "Raman", "gruneisen_parameter": 1.8, "slope_cm-1_per_GPa": 2.0, "kinetic_energy_and_motion": "Y 99%"}, {"frequency_cm-1": 143, "symmetry": "B2u", "allowed_in": "infrared", "gruneisen_parameter": 1.9, "slope_cm-1_per_GPa": 2.4, "kinetic_energy_and_motion": "Y 63%, Ge 25%"}, {"frequency_cm-1": 148, "symmetry": "B1g", "allowed_in": "Raman", "gruneisen_parameter": 1.8, "slope_cm-1_per_GPa": 2.4, "kinetic_energy_and_motion": "Y 74%, Ge 23%"}, {"frequency_cm-1": 153, "symmetry": "B1u", "allowed_in": "infrared", "gruneisen_parameter": 2.0, "slope_cm-1_per_GPa": 2.7, "kinetic_energy_and_motion": "Y 60%, Ge 39%"}, {"frequency_cm-1": 164, "symmetry": "B3u", "allowed_in": "infrared", "gruneisen_parameter": 2.1, "slope_cm-1_per_GPa": 3.0, "kinetic_energy_and_motion": "Y 58%, Ge 40%"}, {"frequency_cm-1": 176, "symmetry": "Ag", "allowed_in": "Raman", "gruneisen_parameter": 1.28, "slope_cm-1_per_GPa": 2.0, "kinetic_energy_and_motion": "Ge 98%"}, {"frequency_cm-1": 193, "symmetry": "B2u", "allowed_in": "infrared", "gruneisen_parameter": 1.21, "slope_cm-1_per_GPa": 2.1, "kinetic_energy_and_motion": "Ge 93%"}, {"frequency_cm-1": 195, "symmetry": "Ag", "allowed_in": "Raman", "gruneisen_parameter": 1.26, "slope_cm-1_per_GPa": 2.2, "kinetic_energy_and_motion": "Ge 62%, Co 37%"}, {"frequency_cm-1": 208, "symmetry": "B3g", "allowed_in": "Raman", "gruneisen_parameter": 2.36, "slope_cm-1_per_GPa": 4.3, "kinetic_energy_and_motion": "Ge 89%"}, {"frequency_cm-1": 239, "symmetry": "B3u", "allowed_in": "infrared", "gruneisen_parameter": 2.01, "slope_cm-1_per_GPa": 4.2, "kinetic_energy_and_motion": "Co 53%, Ge 47%; stretches Co–Ge"}, {"frequency_cm-1": 251, "symmetry": "B1u", "allowed_in": "infrared", "gruneisen_parameter": 1.42, "slope_cm-1_per_GPa": 3.1, "kinetic_energy_and_motion": "Co 54%, Ge 46%; stretches Co–Ge"}, {"frequency_cm-1": 279, "symmetry": "B1g", "allowed_in": "Raman", "gruneisen_parameter": 1.84, "slope_cm-1_per_GPa": 4.5, "kinetic_energy_and_motion": "Ge 54%, Co 45%; stretches Co–Ge"}, {"frequency_cm-1": 289, "symmetry": "B3g", "allowed_in": "Raman", "gruneisen_parameter": 1.46, "slope_cm-1_per_GPa": 3.7, "kinetic_energy_and_motion": "Ge 52%, Co 47%; stretches Co–Ge"}, {"frequency_cm-1": 310, "symmetry": "B2u", "allowed_in": "infrared", "gruneisen_parameter": 1.49, "slope_cm-1_per_GPa": 4.1, "kinetic_energy_and_motion": "Co 67%, Ge 32%; stretches Co–Ge"}, {"frequency_cm-1": 320, "symmetry": "Ag", "allowed_in": "Raman", "gruneisen_parameter": 1.33, "slope_cm-1_per_GPa": 3.8, "kinetic_energy_and_motion": "Co 61%, Ge 39%; stretches Co–Ge"}], "bulk_modulus_GPa": 113, "percent_change_of_axes_for_1_percent_of_volume": {"a": 0.44, "b": 0.25, "c": 0.31}}, "ground_state": {"method": "r²SCAN", "program": "dft", "energy_above_hull_meV_per_atom": 7, "magnetic_order": "none"}, "notes_on_the_results": {"notes": ["If it's really a metal, free electrons largely hide the infrared lines.", "A separate calculation of its harmonic spectrum, by frozen waves, found no imaginary mode at its own wavevectors."]}, "run_times": {"this_property": ["r²SCAN relaxation in a fixed cell, 8 runs (8 atoms, 576 k-points): from 12 s (3 steps) to 18 s (4 steps) on 16 vCPUs (AMD EPYC), summing to 2.0 min.", "r²SCAN DFPT Γ-point phonons with their ground state, 3 runs (8 atoms, 576 k-points): 13 to 16 min each on 16 vCPUs (AMD EPYC), summing to 45 min.", "Together these used 13 vCPU-hours."]}}